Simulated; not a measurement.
{"step": "CH3CCH* → CH2CCH* + H*", "face": "θ-CuAl₂(101)", "about": "Part of a network of reactions for the thermal atomic layer deposition of CuAl2 on itself. The slab was cut from the crystal at rev-vdW-DF2's lattice (a = 6.044, c = 4.870 Å), and is 6.3 Å thick, with its lowest 42% of atoms held and Al and Cu outermost. In rev-vdW-DF2 its surface energy is 20% above that of the lowest face that was tried, (001), at chemical potentials midway between those of the film's equilibria with its two neighbouring solids. In rev-vdW-DF2's tests of this slab with Cl, CO and an adatom, a finer k-mesh than the energies' moved an energy of adsorption by up to 0.03 eV (2.5%), a wider cell (where the site was the same) by 0.01 eV (1.1%), and more held layers by 0.11 eV (10.4%), where the percentages are of those energies' mean size. By rev-vdW-DF2's static energies this ending would take up more Al even at the film's Al-poor limit, so a lone fragment here binds to a face that would probably be partly covered. The film is taken to be this form of the crystal, though it may grow in another, or be amorphous.", "method": "Plane-wave PAW DFT in our DFT code. rev-vdW-DF2 made the structures and vibrations, from starts that learned potentials proposed, and r²SCAN+rVV10, optB88-vdW and RPBE are single points on those structures. optB88-vdW is close kin to rev-vdW-DF2, so their agreement shows little, and RPBE has no dispersion, so it binds large fragments too weakly. A star marks what is adsorbed. Each fragment is alone in its cell on a clean face, where a film that grows is crowded and rough. Energies are electronic, with no zero-point energy unless they say so. The slab is Al48Cu24, with its lowest 30 atoms held, in a cell of 1.41 nm² by 22.5 Å, with a dipole correction. Its k-mesh is 2×2 shifted for structures and 3×3 shifted for energies, which are extrapolated from a Gaussian smearing of 0.2 eV. Each energy had a search for lower electronic states. rev-vdW-DF2's also tested for a magnet, and the other methods have spin only where it found one. Wavenumbers are with the slab held still, so by the reduced mass the stretch of a bond to one of its atoms is too low, by up to about half where that atom is much the lighter. Reactants and products are each at their lowest found, and apart, from runs that aren't among those timed here. Free molecules and solids were relaxed in rev-vdW-DF2 too, in cells and meshes of their own, and each method has one cutoff for them and the slab. Atoms count as bonded within 1.22 times the sum of their covalent radii plus 0.1 Å, and hollows of different stacking aren't told apart.", "search": "The learned potential PET-MAD began 18 scans and 40 guesses with the bonds half made, and refined the lowest, which it also tried at 24 other places. Another learned potential climbed from 32 copies of the lowest tops. DFT tried 3 of the lowest paths, and a lower one may exist. Moves between sites and conformers are taken to be faster than the step. One calculator jumped between all these structures, which is the likely cause of any warning on its trajectory's energy.", "known_errors": ["Against 15 barriers of small molecules on Ru, Rh, Ir and NiAl, derived from measurements (three are those of functionals that match molecular beams, one of them RPBE), the mean absolute error was 0.41 eV (46% of the mean size) in rev-vdW-DF2, 0.50 (55%) in r²SCAN+rVV10, 0.35 (39%) in optB88-vdW and 0.16 (18%) in RPBE. On average rev-vdW-DF2 put the 7 from the gas 0.56 eV (77%) too low, the 5 splittings on the surface 0.29 eV (31%) too low and the 3 recombinations 0.28 eV (22%) too high. In rev-vdW-DF2, 29 differences between them of over 0.2 eV (0.87 on average) were 58% off, and 86% had the right sign. So rev-vdW-DF2 missed our pass mark (0.2 eV and 25%, with differences under 50% off and 85% right in sign). RPBE met it. Trends between faces are barely tested. No measured case had a halogen, a precursor or a large ligand, or was on Mo or a silicide.", "A random 162 steps were searched again on PET-MAD alone, about three times as hard and from another seed. In rev-vdW-DF2 its top was over 0.1 eV lower (about 14% of a typical barrier) in 24, and that much higher in 11. Only 10 of the lower ones were converged saddles that lead to the products, and those were at most 0.5 eV lower.", "As a test of the program alone, VASP made r²SCAN+rVV10 single points on the same structures for 1099 steps of smaller fragments without spin. Its barriers differed from our DFT code's by a mean 0.004 eV (0.6% of their mean size), and by at most 0.03."], "outcome": "The top is a saddle that was converged on DFT's forces, with a negative curvature along its mode. DFT relaxations from its two sides gave the structures before and after it. Those could stop at 0.05 eV/Å, so either may be a shelf and no true minimum.", "top_above_the_reactants_eV": {"rev-vdW-DF2": 1.55, "r²SCAN+rVV10": 1.59, "optB88-vdW": 1.55, "RPBE": 1.71, "range": "0.16 eV, 10% of their mean size (0.04 eV without RPBE)"}, "top_above_the_free_molecule_eV": {"rev-vdW-DF2": -0.38, "r²SCAN+rVV10": -0.54, "optB88-vdW": -0.41, "RPBE": 0.49, "range": "1.03 eV, 226% of their mean size (0.16 eV without RPBE)", "signs": "differ, but only by RPBE's"}, "reaction_energy_eV": {"rev-vdW-DF2": 0.4, "r²SCAN+rVV10": 0.24, "optB88-vdW": 0.44, "RPBE": 0.57, "range": "0.33 eV, 80% of their mean size (0.20 eV without RPBE)", "signs": "agree"}, "rates": {"about": "By transition-state theory, at kT/h over the highest in free energy of the top and the two sides, with no tunnelling, diffusion or count of equivalent paths. Where two fragments meet, a constant is per site, and is to be multiplied by both coverages. The adsorbate's atoms vibrate harmonically on a rigid slab, with imaginary modes and those under 50 cm⁻¹ raised to that, which understates the entropy of what is loosely bound.", "°C": [200, 300, 400], "forward": {"rev-vdW-DF2_zero_point_change_to_the_top_eV": -0.19, "rev-vdW-DF2_prefactor_over_the_top_at_300_°C_per_s": "4.2e+12", "log10_rate_constant_per_s": {"rev-vdW-DF2": [-1.9, 0.7, 2.5], "r²SCAN+rVV10": [-2.3, 0.4, 2.3], "optB88-vdW": [-1.9, 0.7, 2.6], "RPBE": [-3.6, -0.7, 1.3], "range": [1.7, 1.4, 1.3], "range_without_RPBE": [0.4, 0.3, 0.3]}}, "backward": {"rev-vdW-DF2_zero_point_change_to_the_top_eV": -0.05, "rev-vdW-DF2_prefactor_over_the_top_at_300_°C_per_s": "3.1e+13", "log10_rate_constant_per_s": {"rev-vdW-DF2": [1.7, 3.9, 5.4], "r²SCAN+rVV10": [-0.4, 2.1, 3.9], "optB88-vdW": [2.2, 4.2, 5.7], "RPBE": [1.8, 3.9, 5.4], "range": [2.6, 2.1, 1.8], "range_without_RPBE": [2.6, 2.1, 1.8]}}, "from_the_gas": {"about": "Of an ideal gas that is trapped at every collision, and then either leaves or takes this step, on 15 sites a nm².", "collisions_per_site_and_s_at_10_Pa": [13000.0, 12000.0, 11000.0], "log10_chance_per_collision": {"rev-vdW-DF2": [-0.1, -0.4, -0.8], "r²SCAN+rVV10": [0.0, 0.0, -0.1], "optB88-vdW": [0.0, -0.3, -0.7], "RPBE": [-8.6, -7.9, -7.3], "range": [8.6, 7.9, 7.2], "range_without_RPBE": [0.1, 0.4, 0.7]}}}, "in_rev-vdW-DF2": {"apart": {"CH3CCH*": "C to 1 Al and 1 Cu (×2)", "CH2CCH*": "C to 1 Al and 1 Cu (×2); C to 1 Al", "H*": "H to 1 Al and 1 Cu"}, "along_the_path": {"before": {"eV_against_the_top_on_the_structures_mesh": -1.52, "parting_C4–H7_Å": 1.1, "bonded": "C to 1 Al and 1 Cu (×2)"}, "top": {"eV_against_the_top_on_the_structures_mesh": 0.0, "parting_C4–H7_Å": 2.0, "bonded": "C to 1 Al and 1 Cu (×2); H to 1 Al"}, "after": {"eV_against_the_top_on_the_structures_mesh": -1.2, "parting_C4–H7_Å": 2.98, "bonded": "C to 1 Al and 1 Cu (×2); C to 1 Al; H to 1 Al and 1 Cu"}}, "at_the_top": {"bonds_to_the_slab_Å": {"C1–Al(s)": [1.98], "C1–Cu(s)": [2.1], "C3–Al(s)": [2.03], "C3–Cu(s)": [2.25], "H7–Al(s)": [1.65]}, "own_bonds_Å": {"C1–H2": 1.1, "C1–C3": 1.42, "C3–C4": 1.4, "C4–H5": 1.1, "C4–H6": 1.09}, "bader_charge_e": -2.03, "bader_charges_e": {"C1": -0.83, "H2": 0.02, "C3": -0.66, "C4": -0.07, "H5": 0.03, "H6": 0.02, "H7": -0.55}, "work_function_eV": {"clean": 4.6, "with_it": 4.54}, "d_band_centre_of_the_bonded_atoms_when_clean_eV": -3.3, "largest_move_of_a_slab_atom_Å": 0.23, "wavenumbers_cm-1": "624i 118 182 234 289 361 404 430 592 676 766 855 972 1084 1162 1301 1434 1530 2950 2994 3084", "structure_Å": "C1 0.00 0.00 1.31; H2 -0.48 -0.36 2.24; C3 1.40 -0.19 1.18; C4 2.20 -0.85 2.13; H5 1.80 -1.10 3.12; H6 3.28 -0.91 2.02; H7 2.23 -2.76 1.54; Cu(s) 0.17 -1.27 -0.35; Al(s) -0.99 1.11 0.01; Al(s) 2.31 0.50 -0.50; Al(s) 1.86 -3.13 -0.03"}}, "notes": ["No barrier was sought between the gas and its adsorbed state."], "run_times": ["a search for a fragment's poses with the learned potential PET-MAD (79 atoms): 415 s on 16 vCPUs (AMD EPYC).", "a search for a step's saddles with the learned potential PET-MAD (79 atoms): 615 s on 16 vCPUs (Intel Xeon).", "rev-vdW-DF2 search for a saddle and its ends in our DFT code, with the learned potential PET-MAD choosing the steps (79 atoms): 1,478 s on 16 vCPUs (Intel Xeon).", "rev-vdW-DF2 relaxation of a slab in our DFT code (72 atoms): 53 s on 16 vCPUs (Intel Xeon).", "rev-vdW-DF2 single point on a slab in our DFT code, with a search for lower electronic states, 3 runs (72 to 79 atoms): 18 to 334 s each on 16 vCPUs (AMD EPYC, Intel Xeon).", "r²SCAN+rVV10 single point on a slab in our DFT code, with a search for lower electronic states, 2 runs (72 to 79 atoms): 117 to 152 s each on 16 vCPUs (AMD EPYC, Intel Xeon).", "optB88-vdW single point on a slab in our DFT code, with a search for lower electronic states, 2 runs (72 to 79 atoms): 28 to 105 s each on 16 vCPUs (AMD EPYC, Intel Xeon).", "RPBE single point on a slab in our DFT code, with a search for lower electronic states, 2 runs (72 to 79 atoms): 21 to 30 s each on 16 vCPUs (AMD EPYC).", "searches for saddles and their ends with a learned potential, and not DFT (79 atoms): 18 s on one shared H100.", "rev-vdW-DF2 force constants of an adsorbate by finite differences in our DFT code, 2 runs (79 atoms): 234 to 355 s each on 16 vCPUs (AMD EPYC)."]}